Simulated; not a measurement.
{"formula": "CaAgIrF6", "space_group": "P-31c", "property": "phonon spectrum", "method": {"name": "harmonic phonons by finite displacements in r²SCAN", "program": "Our DFT code for the forces and phonopy 4.13 for the interpolation, with our own scripts for the force constants and sums", "known_error": "In our tests of r²SCAN, 11 of 136 crystals with a measured structure had an imaginary mode, and in 7 crystals whose lowest mode was at 20i to 73i cm⁻¹, VASP's lay within 9 cm⁻¹ of it."}, "notes": ["The force constants are from frozen waves at 4 distinct wavevectors, on a superlattice that is at least 11 Å across.", "The LO–TO splitting is from Born charges and ε∞ found by perturbation theory in our DFT code with r²SCAN.", "The optical frequencies at Γ are without the shift of the longitudinal modes.", "The zone's boundary is listed only where a wave doubles the cell.", "The dispersion's lines are in the reciprocal axes of the conventional cell, and run from Γ up to the wave that doubles the primitive cell. A point with * is interpolated, which is least sure for the lowest branches, and can make a real mode imaginary. At ζ = 0 the longitudinal modes have their shift for that direction. A mode with * that lies below the lowest calculated one may be the interpolation's own error.", "A negative frequency is an imaginary one.", "The values leave out spin–orbit coupling.", "The remaining notes are on the crystal's structure and ground state.", "r²SCAN puts Cu's and Ag's filled d levels too high, so such a compound's gap is typically 1 to 2 eV too narrow, and can close.", "With spin–orbit coupling a gap in r²SCAN is usually too narrow, so it needn't be nearer the real one than the gap without."], "caution": "Some of these results are doubtful; see the notes after them.", "structure": {"cell": {"a": 5.784, "c": 9.377}, "sites": [["Ag", "2b", 0, 0, 0], ["Ca", "2c", "1/3", "2/3", 0.25], ["Ir", "2d", "2/3", "1/3", 0.25], ["F", "12i", 0.0327, 0.3747, 0.636]], "relaxed_in": "r²SCAN", "starting_structure": "a calculated one from the Alexandria database"}, "values": {"has_imaginary_modes": true, "most_imaginary_frequency_cm-1": -16, "most_imaginary_at": "M", "highest_frequency_cm-1": 535, "optical_frequencies_at_gamma_cm-1": [-7, 48, 48, 58, 79, 79, 86, 102, 102, 106, 117, 117, 119, 137, 137, 160, 160, 166, 166, 174, 176, 187, 196, 213, 213, 217, 217, 279, 279, 289, 289, 295, 303, 345, 345, 348, 348, 351, 351, 457, 457, 461, 464, 464, 487, 487, 493, 493, 519, 524, 524], "highest_longitudinal_frequency_at_gamma_cm-1": 535, "frequencies_at_zone_boundary_cm-1": {"M": [-16, 20, 36, 49, 50, 55, 58, 64, 71, 77, 86, 88, 104, 105, 127, 134, 139, 144, 150, 152, 157, 159, 176, 186, 196, 199, 199, 211, 219, 224, 282, 286, 290, 291, 309, 309, 335, 341, 347, 350, 364, 366, 456, 462, 470, 472, 482, 490, 493, 498, 502, 516, 527, 527], "L": [28, 28, 37, 37, 46, 46, 63, 63, 72, 72, 94, 94, 98, 98, 130, 130, 143, 143, 154, 154, 164, 164, 172, 172, 195, 195, 213, 213, 219, 219, 284, 284, 291, 291, 309, 309, 338, 338, 347, 347, 368, 368, 461, 461, 466, 466, 488, 488, 496, 496, 509, 509, 526, 526], "A": [28, 28, 28, 28, 39, 39, 77, 77, 95, 95, 95, 95, 114, 114, 121, 121, 121, 121, 167, 167, 167, 167, 175, 175, 193, 193, 214, 214, 214, 214, 284, 284, 284, 284, 304, 304, 348, 348, 348, 348, 348, 348, 460, 460, 460, 460, 490, 490, 490, 490, 518, 518, 524, 524]}, "dispersion_cm-1": {"(ζ, 0, 0)": {"ζ = 0": [-7, 0, 0, 0, 48, 48, 58, 79, 79, 86, 102, 106, 112, 117, 117, 119, 137, 137, 160, 165, 166, 166, 174, 176, 187, 196, 213, 217, 217, 219, 279, 279, 289, 289, 295, 303, 345, 345, 348, 348, 351, 381, 457, 457, 461, 464, 487, 487, 493, 493, 519, 523, 523, 535], "ζ = 1/4*": [-5, 22, 32, 41, 48, 49, 63, 63, 78, 87, 89, 95, 100, 101, 119, 134, 137, 144, 157, 160, 171, 173, 176, 178, 185, 186, 210, 213, 218, 220, 282, 285, 285, 290, 301, 307, 340, 346, 346, 351, 355, 374, 457, 459, 468, 470, 481, 489, 490, 493, 514, 522, 524, 532], "ζ = 5/12*": [-19, 20, 38, 48, 53, 54, 55, 70, 72, 77, 85, 89, 102, 103, 125, 134, 140, 146, 150, 154, 156, 162, 177, 186, 192, 195, 205, 211, 219, 223, 283, 285, 290, 291, 307, 309, 336, 342, 346, 350, 362, 368, 456, 461, 471, 473, 480, 490, 492, 497, 505, 517, 526, 529], "ζ = 1/2": [-16, 20, 36, 49, 50, 55, 58, 64, 71, 77, 86, 88, 104, 105, 127, 134, 139, 144, 150, 152, 157, 159, 176, 186, 196, 199, 199, 211, 219, 224, 282, 286, 290, 291, 309, 309, 335, 341, 347, 350, 364, 366, 456, 462, 470, 472, 482, 490, 493, 498, 502, 516, 527, 527]}, "(ζ, ζ, 0)": {"ζ = 0": [-7, 0, 0, 0, 48, 48, 58, 79, 79, 86, 102, 106, 112, 117, 117, 119, 137, 137, 160, 165, 166, 166, 174, 176, 187, 196, 213, 217, 217, 219, 279, 279, 289, 289, 295, 303, 345, 345, 348, 348, 351, 381, 457, 457, 461, 464, 487, 487, 493, 493, 519, 523, 523, 535], "ζ = 1/3*": [36, 36, 43, 43, 51, 57, 60, 63, 63, 72, 72, 78, 114, 114, 126, 129, 130, 130, 155, 155, 168, 170, 178, 178, 192, 192, 213, 213, 215, 219, 282, 282, 298, 303, 306, 306, 338, 338, 352, 354, 356, 356, 462, 462, 470, 478, 478, 481, 500, 500, 500, 512, 526, 526], "ζ = 1/2": [-16, 20, 36, 49, 50, 55, 58, 64, 71, 77, 86, 88, 104, 105, 127, 134, 139, 144, 150, 152, 157, 159, 176, 186, 196, 199, 199, 211, 219, 224, 282, 286, 290, 291, 309, 309, 335, 341, 347, 350, 364, 366, 456, 462, 470, 472, 482, 490, 493, 498, 502, 516, 527, 527]}, "(0, 0, ζ)": {"ζ = 0": [0, 0, 0, 48, 48, 58, 63, 79, 79, 86, 102, 102, 106, 117, 117, 120, 137, 137, 160, 160, 166, 166, 176, 178, 187, 196, 213, 213, 217, 217, 279, 279, 289, 289, 303, 305, 345, 345, 348, 348, 351, 351, 457, 457, 464, 464, 487, 487, 493, 493, 517, 519, 523, 523], "ζ = 1/4*": [14, 14, 21, 41, 41, 53, 68, 84, 85, 85, 101, 101, 109, 116, 116, 119, 131, 131, 163, 163, 167, 167, 175, 177, 189, 195, 213, 213, 216, 216, 280, 280, 287, 287, 304, 305, 346, 346, 348, 348, 350, 350, 458, 458, 463, 463, 488, 488, 492, 492, 518, 519, 524, 524], "ζ = 1/2": [28, 28, 28, 28, 39, 39, 77, 77, 95, 95, 95, 95, 114, 114, 121, 121, 121, 121, 167, 167, 167, 167, 175, 175, 193, 193, 214, 214, 214, 214, 284, 284, 284, 284, 304, 304, 348, 348, 348, 348, 348, 348, 460, 460, 460, 460, 490, 490, 490, 490, 518, 518, 524, 524]}}, "density_of_states": {"bin_width_cm-1": 40, "percent_of_modes": [5, 13, 8, 10, 12, 8, 0, 11, 9, 3, 0, 8, 10, 4], "percent_imaginary": 0.3}, "mean_frequency_cm-1": null, "zero_point_energy_meV_per_atom": null, "vibrational_entropy_J_per_K_mol_atoms": null, "isochoric_heat_capacity_J_per_K_mol_atoms": null}, "ground_state": {"method": "r²SCAN", "program": "our DFT code", "energy_above_hull_meV_per_atom": 74, "magnetic_order": "none"}, "notes_on_the_results": {"notes": ["There are imaginary modes at 2 of the 4 wavevectors that were calculated. The lowest calculated mode is 16i cm⁻¹ at M. It has 38% of its kinetic energy on Ag, 29% on Ca and 29% on F. Ca moves furthest. So the crystal would probably distort at 0 K, unless zero-point motion prevents it. Heat can make such a structure stable, which harmonic phonons can't show.", "The sums over the modes don't count as values, since they need every mode to be real. With every imaginary mode, which is 0.3% of all, taken as a real one of the same size, the sums over the zone give a mean frequency of 248 cm⁻¹, a zero-point energy of 46.2 meV per atom, and at 298 K an entropy of 29.6 and a heat capacity of 21.5 J/(K·mol of atoms). The lowest gap in the spectrum runs from 224 to 279 cm⁻¹."]}, "run_times": {"this_property": ["Our DFT code, r²SCAN single point (18 atoms, 144 k-points): 43 s on 4 vCPUs (Intel Xeon).", "Our DFT code, r²SCAN single point, 47 runs: from 12 s (18 atoms, 144 k-points) to 75 s (36 atoms, 72 k-points) on 16 vCPUs, summing to 23 min.", "Our DFT code, r²SCAN DFPT permittivity and Born charges with their ground state (18 atoms, 75 k-points, further k-points of its own for the field's response): 30 s on 16 vCPUs (AMD EPYC).", "phonopy, phonon spectrum and thermal properties from given force constants (18 atoms): 4 s on 4 vCPUs (AMD EPYC).", "phonopy, phonon density of states from given force constants (18 atoms): 3 s on 4 vCPUs (AMD EPYC).", "phonopy, phonon dispersion from given force constants (18 atoms): 2 s on 4 vCPUs (AMD EPYC).", "Together these used 6.3 vCPU-hours."]}}